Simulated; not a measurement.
{"formula": "PbO2", "space_group": "Pnma", "property": "quasiparticle band gap", "method": {"name": "G₀W₀ from HSE06, without phonons or spin–orbit coupling", "program": "dft", "known_error": "In our tests on nine simple compounds of Tl, Pb or Bi, G₀W₀ from r²SCAN was 0.7 eV too wide on average without spin–orbit coupling, and a start from HSE06 adds about 0.25 eV."}, "notes": ["Spin–orbit coupling on Pb can narrow the gap by tenths of an eV or more where its p or d states form a band edge, above all a degenerate one.", "The DFT code gives the quasiparticle levels, and our own scripts extrapolate them in plane waves and k-points and interpolate them onto a denser mesh of k-points.", "Coordinates of k are in the reciprocal axes of the conventional cell."], "caution": "The crystal's structure or ground state is in some doubt; see the notes after the results.", "structure": {"cell": {"a": 8.089, "b": 3.512, "c": 5.632}, "sites": [["Pb", "4c", 0.1642, 0.25, 0.1501], ["O", "4c", 0.3641, 0.25, 0.8819], ["O", "4c", 0.39, 0.25, 0.3957]], "relaxed_in": "r²SCAN", "starting_structure": "a calculated one from the Materials Project"}, "values": {"band_gap_eV": 0.63, "gap_type": "indirect", "valence_top_at": "near k = (0, 0.42, 0)", "conduction_bottom_at": "Γ", "least_direct_gap_eV": 0.8, "least_direct_gap_at": "Γ", "numerical_error_eV": 0.07, "quasiparticle_weight_at_valence_top": 0.71, "quasiparticle_weight_at_conduction_bottom": 0.77, "gap_between_the_same_states_in_HSE06_eV": 0.46, "gap_between_the_same_states_with_bare_exchange_eV": 6.1, "band_gap_with_spin_orbit_eV": null}, "measured": ["Measured on PbO2 (β, P42/mnm): optical gap 1.7 eV."], "ground_state": {"method": "r²SCAN", "program": "dft", "energy_above_hull_meV_per_atom": 65, "band_gap_eV": 0.0, "band_gap_with_spin_orbit_eV": 0.0, "magnetic_order": "none"}, "notes_on_the_results": {"notes": ["On 72 k-points, with the screening and the empty bands cut off at 100 eV, G₀W₀'s gap is an unconverged 0.36 eV. Extrapolating the mesh, from 32 and 72 points, changes that by +0.05 eV. Extrapolating the basis, by runs with harder PAW files and cutoffs of up to 260 eV on a coarser mesh, and by a remainder that is fitted to higher cutoffs in small cells, changes it by +0.21 eV. An edge lies between the mesh's points, where the correction is interpolated. The numerical error is about ±0.07 eV, mostly from the basis.", "The gap with spin–orbit coupling isn't given. The coupling's effect is taken from r²SCAN's band edges, and without a hybrid the crystal has hardly any gap.", "The remaining notes are on the crystal's structure and ground state.", "The crystal lies 65 meV per atom above another structure of this formula, a measured one (COD 9014175) in space group P4_2/mnm.", "The ground state's bands, in r²SCAN, touch or overlap only slightly, and that functional can close a real gap."]}, "run_times": {"this_property": ["G₀W₀@HSE06 quasiparticle energies with their ground state, 2 runs (12 atoms, 415 bands, 100 eV screening cutoff): 11 s (4 k-points) and 1.7 min (32 k-points) on 4 vCPUs (AMD EPYC).", "G₀W₀@HSE06 quasiparticle energies with their ground state, 4 runs (12 atoms): from 21 s (4 k-points, 459 bands, 105 eV screening cutoff) to 80 s (72 k-points, 415 bands, 100 eV screening cutoff) on 16 vCPUs (AMD EPYC), summing to 3.2 min.", "r²SCAN single point with band energies (12 atoms, 288 k-points, bands at 23 k-points): 13 s on 4 vCPUs (Intel Xeon 6975P-C).", "Together these used 59 vCPU-minutes."]}}